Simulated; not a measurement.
{"formula": "LiBaYBr6", "space_group": "P-31c", "property": "spin–orbit splittings at the band edges", "method": {"name": "r²SCAN with spin–orbit coupling", "program": "dft", "known_error": "In our tests on 11 semiconductors with no atom heavier than tellurium, r²SCAN's split-off energies were typically 5% under the measured ones (in Carrier and Wei, arXiv:cond-mat/0403409), while its gaps are usually too narrow, and its spin splittings have had only one test against measurement (Sakano et al., arXiv:1205.3005)."}, "notes": ["The bands, and so the gap, were made self-consistent with spin–orbit coupling, with no atom moved.", "The crystal has an inversion, which with time reversal keeps every level twofold, so no band's spins are split.", "Coordinates of k are in the reciprocal axes of the conventional cell.", "The remaining notes are on the crystal's structure and ground state.", "The gap of a halide in r²SCAN+rVV10 is typically 25 to 35% too narrow, by our tests."], "values": {"r²SCAN_gap_without_the_coupling_eV": 4.84, "r²SCAN_gap_with_the_coupling_eV": 4.72, "valence_top_at": "Γ", "conduction_bottom_at": "near k = (0.29, 0.29, 0.17)", "valence_spin_splitting_meV": 0, "valence_spin_splitting_coefficient_α_eV_Å": 0, "conduction_spin_splitting_meV": 0, "conduction_spin_splitting_coefficient_α_eV_Å": 0}, "structure": {"cell": {"a": 7.122, "c": 13.748}, "sites": [["Li", "2c", "1/3", "2/3", 0.25], ["Ba", "2b", 0, 0, 0], ["Y", "2d", "2/3", "1/3", 0.25], ["Br", "12i", 0.006, 0.3712, 0.1344]], "relaxed_in": "r²SCAN+rVV10", "starting_structure": "a calculated one from the Alexandria database"}, "ground_state": {"method": "r²SCAN+rVV10", "program": "dft", "energy_above_hull_meV_per_atom": 38, "magnetic_order": "none"}, "notes_on_the_results": {"notes": ["Without the coupling, neither edge is a threefold level that lies clear of the other bands, so no split-off energy is given."]}, "run_times": {"this_property": ["r²SCAN single point, 2 runs (18 atoms): 8 s (32 k-points) and 11 s (75 k-points) on 4 vCPUs (Intel Xeon).", "r²SCAN single point with band energies, 4 runs (18 atoms, 32 k-points): from 6 s to 14 s (both of those: bands at 21 k-points) on 16 vCPUs (Intel Xeon), summing to 38 s.", "r²SCAN+SOC single point with band energies (18 atoms, 32 k-points, with a search for the band edges over many further k-points): 17 s on 16 vCPUs (Intel Xeon).", "Together these used 16 vCPU-minutes."]}}